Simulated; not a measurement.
{"formula": "Hf2O(PO4)2", "space_group": "C2/m", "property": "dielectric response", "method": {"name": "r²SCAN perturbation theory, at 0 K", "program": "dft", "known_error": "In our tests against measurements, in r²SCAN, electronic permittivities under 5, in transition metals' compounds, were typically 10% off (4 crystals), and static ones under 20 were 4% off (85, mostly measured at room temperature)."}, "notes": ["The indices and the reflectance, at normal incidence, hold well below the gap and above the vibrations, and the polarisability is by Clausius and Mossotti's relation. A single permittivity is a mean over directions, and the single index and the reflectance follow from the mean electronic permittivity. The principal indices are listed lowest first, and the birefringence is their spread.", "Tensors have x along a and y in the plane of a and b, and a Born tensor is that of the atom at its site's listed position, with a row for each direction of the field. An element's sites are numbered in the structure's order.", "The listed frequencies are harmonic, at Γ and transverse, with each degenerate set given once. Stability away from Γ wasn't calculated.", "The values leave out spin–orbit coupling.", "The remaining notes are on the crystal's structure and ground state.", "The gap in r²SCAN is typically 20 to 30% too narrow, by our tests."], "structure": {"cell": {"a": 13.692, "b": 6.59, "c": 10.075, "beta": 131.69}, "sites": [["Hf", "4i", 0.0571, 0, 0.4028], ["Hf", "4i", 0.3158, 0, 0.8649], ["P", "4i", 0.1698, 0, 0.0427], ["P", "4i", 0.4075, 0, 0.6639], ["O", "4i", 0.0327, 0, 0.8566], ["O", "4i", 0.1142, 0, 0.6565], ["O", "4i", 0.2667, 0, 0.5963], ["O", "4i", 0.2732, 0, 0.025], ["O", "4i", 0.4847, 0, 0.8668], ["O", "8j", 0.0696, 0.3108, 0.3965], ["O", "8j", 0.1849, 0.1899, 0.1422]], "relaxed_in": "r²SCAN", "starting_structure": "a calculated one from the Materials Project"}, "values": {"static_permittivity": 8.93, "electronic_permittivity": 3.12, "ionic_permittivity": 5.81, "refractive_index": 1.77, "principal_refractive_indices": [1.751, 1.767, 1.781], "birefringence": 0.03, "reflectance_below_the_gap": 0.077, "electronic_polarisability_Å3_per_formula_unit": 16.8, "static_permittivity_tensor": [[8.99, 0, 1.52], [0, 8.89, 0], [1.52, 0, 8.89]], "electronic_permittivity_tensor": [[3.1, 0, 0.03], [0, 3.17, 0], [0.03, 0, 3.09]], "born_charges_e": [{"site": "Hf1", "mean": 5.08, "tensor": [[4.58, 0, 0.38], [0, 5.14, 0], [0.07, 0, 5.51]]}, {"site": "Hf2", "mean": 5.2, "tensor": [[5.32, 0, 0.27], [0, 5.38, 0], [0.51, 0, 4.91]]}, {"site": "P1", "mean": 4.25, "tensor": [[3.86, 0, -0.15], [0, 4.93, 0], [-0.19, 0, 3.96]]}, {"site": "P2", "mean": 4.17, "tensor": [[4.22, 0, -0.24], [0, 4.69, 0], [-0.22, 0, 3.6]]}, {"site": "O1", "mean": -1.98, "tensor": [[-1.23, 0, -0.21], [0, -1.23, 0], [-0.03, 0, -3.47]]}, {"site": "O2", "mean": -2.41, "tensor": [[-3.25, 0, -0.59], [0, -0.94, 0], [-0.73, 0, -3.04]]}, {"site": "O3", "mean": -2.14, "tensor": [[-3.06, 0, -0.58], [0, -1.14, 0], [-0.72, 0, -2.22]]}, {"site": "O4", "mean": -1.92, "tensor": [[-3.16, 0, 0.72], [0, -1.19, 0], [0.59, 0, -1.42]]}, {"site": "O5", "mean": -2.03, "tensor": [[-2.18, 0, -0.41], [0, -1.1, 0], [-0.02, 0, -2.81]]}, {"site": "O6", "mean": -2.01, "tensor": [[-1.36, -1.0, 0.2], [-0.76, -3.52, 0.43], [0.17, 0.46, -1.15]]}, {"site": "O7", "mean": -2.1, "tensor": [[-1.2, 0.34, 0.2], [0.35, -3.75, -0.56], [0.2, -0.81, -1.36]]}], "infrared_active_frequencies_cm-1": [60, 108, 126, 159, 168, 208, 215, 223, 236, 243, 252, 279, 289, 291, 326, 332, 351, 401, 414, 459, 523, 540, 542, 555, 599, 623, 644, 660, 946, 1012, 1034, 1038, 1053, 1110, 1118, 1154], "permittivity_that_each_adds": [0.0, 0.02, 0.04, 0.56, 0.78, 0.15, 0.03, 0.18, 0.19, 0.19, 0.42, 0.3, 0.0, 0.1, 1.01, 0.09, 0.01, 0.0, 0.45, 0.08, 0.05, 0.04, 0.01, 0.0, 0.11, 0.03, 0.17, 0.06, 0.12, 0.09, 0.19, 0.02, 0.02, 0.09, 0.16, 0.05], "other_optical_frequencies_cm-1": [54, 89, 100, 107, 122, 131, 138, 155, 162, 184, 201, 225, 234, 260, 268, 276, 301, 323, 353, 393, 403, 442, 478, 516, 553, 565, 569, 613, 633, 659, 715, 978, 1016, 1031, 1034, 1047, 1073, 1117, 1152], "highest_polar_longitudinal_frequency_cm-1": 1264}, "ground_state": {"method": "r²SCAN", "program": "dft", "energy_above_hull_meV_per_atom": 0, "magnetic_order": "none"}, "notes_on_the_results": {"notes": ["Of the 5.81 that the ions add to the mean permittivity, 1.01 comes from the vibration at 326 cm⁻¹ (kinetic energy 83% O and 16% Hf), 0.78 from that at 168 cm⁻¹ (53% Hf and 38% O) and 0.56 from that at 159 cm⁻¹ (54% O, 29% Hf and 17% P). The polar vibrations' mean frequency, weighted by what each adds and taken over inverse squares, is 251 cm⁻¹. That leaves out those under 159 cm⁻¹, which together add only 0.06.", "The lowest optical vibration's kinetic energy is 55% Hf and 41% O, and the highest one's 73% O and 27% P.", "The structure's symmetry forbids piezoelectricity."]}, "run_times": {"this_property": ["r²SCAN DFPT Γ-point phonons, permittivity and Born charges with their ground state (26 atoms, 36 k-points, further k-points of its own for the field's response): 92 s on 16 vCPUs (AMD EPYC)."]}}